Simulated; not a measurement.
{"reaction": "SiH2(NMe2)2 + HF → SiH2F(NMe2) + HNMe2", "what": "Exchange of NMe2 in bis(dimethylamino)silane with HF, in the gas", "ligands": {"NMe2": "dimethylamido"}, "about": "Each species is calculated as one uncharged molecule in vacuum, in its lowest form found, whatever its form in a real solid, liquid or vapour. Molecules are chosen to fill series, and some have never been made.", "series": ["Exchange of X in SiH2X2 with HF, in the gas", "Exchange of NMe2 in SiH2(NMe2)2 with a co-reactant, in the gas"], "method": {"program": "The DFT code, in Gaussian basis sets, with all electrons and scalar relativity (X2C).", "structures": "Shapes, conformers and spins were searched with the learned potential OrbMol-v2. The lowest few of each spin were then relaxed in PBE0-D3(BJ), which also gave the harmonic vibrations. That used x2c-TZVPPall on C and H, and the energies' basis on other atoms.", "energies": "Single points on those structures, each with a search for lower electronic states, in x2c-TZVPPall (quadruple zeta from K on) with added diffuse functions, and with no counterpoise correction. Open shells are unrestricted, and so is a singlet where that lowers it. Each species has the spin that is lowest in ωB97M-V, which is the main method. ωB97M(2) is a double hybrid.", "CCSD(T)": "On restricted Hartree–Fock orbitals, in x2c-TZVPPall, plus MP2's change on going to x2c-QZVPPall with added diffuse functions. Hf to Hg instead have cc-pwCVTZ-PP and cc-pwCVQZ-PP, with core potentials. The valence is correlated, with any shells just under it, and the rest is frozen. It isn't extrapolated to a complete basis.", "thermal_terms": "An ideal gas at 1 bar, of rigid rotors with PBE0-D3(BJ)'s unscaled harmonic vibrations. The entropy of modes under about 100 cm⁻¹ is damped by Grimme's formula. Only one conformer counts, so entropies and free energies of floppy molecules are rough. All the methods share these terms, and the spin–orbit shift.", "charges_and_bond_orders": "Intrinsic charges and spin populations come from the DFT code's own form of intrinsic atomic orbitals, and bond orders are Wiberg–Mayer indices in similar orbitals.", "spin_orbit_coupling": "Only degenerate radicals' first-order lowering is counted, from their PBE0 orbitals, or for a free atom from the DFT code's built-in PBE atom."}, "check_against_measurements": "This reaction counts as unchecked, as the check had too few cases like it. On 30 measured exchange enthalpies (nearly all the mean, per ligand, of replacing all of a centre's halides, methyls or hydrides with HF or water), ωB97M-V is off by a mean of 5 kJ/mol (11%), and passes the marks that were set beforehand.", "check_of_the_search": "Of 139 random reactions that were searched again, with 2.5 times the effort and other random starts, 0 of 263 species and 2 of 32 saddles came out over 4 kJ/mol lower. The largest fall in a barrier was 41 kJ/mol (13%). The reaction enthalpies moved by a mean of 0.1 kJ/mol (0.04%). That leaves out 1 whose repeat hadn't ended.", "products_less_reactants": {"enthalpy_at_298_K_kJ_per_mol": {"ωB97M-V": -84.7, "PBE0-D3(BJ)": -78.4, "r²SCAN-D4": -87.3, "ωB97M(2)": -84.4, "CCSD(T)": -84.1}, "agreement": "The 5 values agree on its sign. They span 9 kJ/mol, or 11% of ωB97M-V's.", "its_parts_kJ_per_mol": {"ωB97M-V electronic energy": -90.0, "spin–orbit shift": 0.0, "PBE0-D3(BJ) zero-point energy": 9.6, "heating to 298 K": -4.3}, "PBE0-D3(BJ)_entropy_at_298_K_J_per_mol_K": 28, "ωB97M-V_Gibbs_energy_at_1_bar_kJ_per_mol": {"298 K": -93, "500 K": -100, "700 K": -106}, "D3(BJ)_dispersion's_part_of_PBE0's_value_kJ_per_mol": 10.6}, "barrier": {"path": "One step, in the reactant's spin, in which one molecule of the co-reactant binds to the centre, and passes a hydrogen to the leaving ligand's donor atom. No other mechanism was searched, and one may be faster. Any complex of the two reactants isn't calculated here. Where a Lewis acid meets a base such as NH3 or H2O, the barrier from their complex can be higher by 100 kJ/mol or more.", "search": "It's the lowest found in 24 tries with the learned potential OrbMol-v2, refined in PBE0-D3(BJ). Only the potential's own saddle, which lies close by, was followed downhill to both sides.", "check_against_measurements": "This kind of step is unchecked, as the check had no such case. A check on 9 measured activation energies (of β-hydride elimination from alkyls of B, Al and Ga, and of the decay of SiH4, Si2H6 and GeH4) missed its marks, as only 5 gave a saddle in PBE0. With ωB97M-V added for such saddles, 9 of the same cases give one, and ωB97M-V is off by a mean of 10 kJ/mol (6.3%), and most on Si2H6, whose saddle lies under its products. Its changes between like molecules are 83% off, and too few are clear for a verdict.", "from_the_separate_reactants_to_the_saddle_without_tunnelling": {"enthalpy_at_298_K_kJ_per_mol": {"ωB97M-V": 0.6, "PBE0-D3(BJ)": -1.4, "r²SCAN-D4": -8.0, "ωB97M(2)": 3.0, "CCSD(T)": 8.6}, "agreement": "The 5 values disagree on its sign. They span 17 kJ/mol.", "its_parts_kJ_per_mol": {"ωB97M-V electronic energy": 0.8, "spin–orbit shift": 0.0, "PBE0-D3(BJ) zero-point energy": 6.2, "heating to 298 K": -6.4}, "PBE0-D3(BJ)_entropy_at_298_K_J_per_mol_K": -156, "ωB97M-V_Gibbs_energy_at_1_bar_kJ_per_mol": {"298 K": 47, "500 K": 79, "700 K": 111}, "D3(BJ)_dispersion's_part_of_PBE0's_value_kJ_per_mol": -8.0}, "saddle_in_PBE0-D3(BJ)": {"imaginary_wavenumber_cm⁻¹": 458, "breaking": [{"bond": "F–H", "length_Å": 1.256, "order": 0.28}, {"bond": "Si–N", "length_Å": 1.857, "order": 0.6}], "forming": [{"bond": "N–H", "length_Å": 1.169, "order": 0.53}, {"bond": "Si–F", "length_Å": 2.278, "order": 0.15}], "moving_hydrogen's_intrinsic_charge_e": 0.37, "centre's_intrinsic_charge_e": 1.05, "atoms_Å": "Si 0.000 0.000 0.000; H -0.362 0.987 -1.031; H 0.678 0.249 1.283; C 2.052 -1.880 -0.146; N 1.116 -1.025 -0.828; C 1.099 -1.213 -2.255; H 3.067 -1.748 -0.545; H 2.080 -1.643 0.919; H 1.800 -2.946 -0.248; H 2.101 -1.071 -2.681; H 0.432 -0.490 -2.726; H 0.765 -2.220 -2.543; C -2.297 -1.385 -0.798; N -1.533 -0.979 0.376; C -1.339 -2.068 1.325; H -2.473 -0.519 -1.436; H -3.262 -1.796 -0.494; H -1.757 -2.144 -1.371; H -0.827 -1.693 2.210; H -0.742 -2.869 0.882; H -2.305 -2.478 1.628; F -1.586 1.210 1.100; H -1.902 0.018 0.862"}}, "rates": {"method": "Transition-state theory for this one path, with no tunnelling or recrossing, for a free precursor molecule in 100 Pa of the co-reactant. It's capped where the step or its reverse would outrun the collisions of hard spheres 5 Å across. Where the two bind by over about 90 kJ/mol, most of the precursor can be held as their complex, and reacts more slowly than this. It's the forward rate alone, in the high-pressure limit, so a small molecule at a reactor's pressure can be far slower, and a surface far faster. The rates aren't checked against measurements, and an error of 10 kJ/mol changes one 8-fold at 300 °C. The methods share their entropies, whose error can be tenfold too, and isn't in the spread.", "200 °C": {"log10_of_the_rate_per_s": {"ωB97M-V": 1.8, "PBE0-D3(BJ)": 2.0, "r²SCAN-D4": 2.7, "ωB97M(2)": 1.5, "CCSD(T)": 0.9}, "spread_across_methods_in_powers_of_ten": 1.8, "in_ωB97M-V": {"set_by": "the saddle", "ΔH_kJ_per_mol": -1, "log10_of_the_prefactor_of_exp(−ΔH/RT)_per_s": 1.7}}, "300 °C": {"log10_of_the_rate_per_s": {"ωB97M-V": 1.8, "PBE0-D3(BJ)": 2.0, "r²SCAN-D4": 2.6, "ωB97M(2)": 1.6, "CCSD(T)": 1.1}, "spread_across_methods_in_powers_of_ten": 1.5, "in_ωB97M-V": {"set_by": "the saddle", "ΔH_kJ_per_mol": -1, "log10_of_the_prefactor_of_exp(−ΔH/RT)_per_s": 1.7}}, "400 °C": {"log10_of_the_rate_per_s": {"ωB97M-V": 1.9, "PBE0-D3(BJ)": 2.1, "r²SCAN-D4": 2.6, "ωB97M(2)": 1.7, "CCSD(T)": 1.3}, "spread_across_methods_in_powers_of_ten": 1.3, "in_ωB97M-V": {"set_by": "the saddle", "ΔH_kJ_per_mol": -1, "log10_of_the_prefactor_of_exp(−ΔH/RT)_per_s": 1.8}}}, "species": [{"species": "SiH2(NMe2)2", "name": "bis(dimethylamino)silane", "formula": "C4H14N2Si", "spin": "singlet", "starts_relaxed": {"by the learned potential": 32, "by DFT, until clearly higher": 2}, "in_PBE0-D3(BJ)": {"bonds_to_the_centre": [{"ligand": "H", "count": 2, "distances_Å": {"Si–H": 1.493}, "bond_order": 0.88, "relaxed_force_constant_N_per_m": 268, "ligand's_intrinsic_charge_e": -0.18}, {"ligand": "NMe2", "count": 2, "distances_Å": {"Si–N": 1.713}, "bond_order": 0.87, "relaxed_force_constant_N_per_m": 427, "ligand's_intrinsic_charge_e": -0.35}], "angles_degrees": {"H–Si–H": [109], "H–Si–N": [103, 116], "N–Si–N": [110]}, "centre's_charge_e": {"intrinsic": 1.05, "Bader": 2.95}, "dipole_moment_D": 0.87, "highest_filled_level_eV": -6.24, "orbital_gap_eV": 6.02, "zero_point_energy_kJ_per_mol": 479.2, "entropy_at_298_K_J_per_mol_K": 412, "strongest_harmonic_infrared_bands_[cm⁻¹,km/mol]": [[916, 303], [1028, 189], [2161, 188], [2984, 393], [3022, 185]], "atoms_Å": "Si 0.000 0.000 0.000; H -1.161 -0.906 -0.244; H -0.040 1.107 -1.000; C 2.685 -0.578 0.168; N 1.348 -1.052 -0.088; C 1.298 -2.361 -0.685; H 2.652 0.399 0.652; H 3.223 -1.263 0.835; H 3.275 -0.484 -0.754; H 1.792 -3.102 -0.045; H 0.263 -2.674 -0.826; H 1.795 -2.391 -1.665; C -0.369 2.203 1.655; N 0.015 0.824 1.501; C 0.128 0.107 2.746; H 0.354 2.742 2.279; H -0.408 2.696 0.683; H -1.355 2.310 2.127; H 0.457 -0.917 2.563; H -0.825 0.070 3.291; H 0.866 0.581 3.406"}}, {"species": "HF", "name": "hydrogen fluoride", "formula": "HF", "smiles": "F", "spin": "singlet"}, {"species": "SiH2F(NMe2)", "name": "(dimethylamino)fluorosilane", "formula": "C2H8FNSi", "spin": "singlet", "starts_relaxed": {"by the learned potential": 24, "by DFT, until clearly higher": 1}, "in_PBE0-D3(BJ)": {"bonds_to_the_centre": [{"ligand": "H", "count": 2, "distances_Å": {"Si–H": 1.479}, "bond_order": 0.91, "relaxed_force_constant_N_per_m": 290, "ligand's_intrinsic_charge_e": -0.16}, {"ligand": "F", "count": 1, "distances_Å": {"Si–F": 1.608}, "bond_order": 0.62, "relaxed_force_constant_N_per_m": 482, "ligand's_intrinsic_charge_e": -0.58}, {"ligand": "NMe2", "count": 1, "distances_Å": {"Si–N": 1.694}, "bond_order": 0.94, "relaxed_force_constant_N_per_m": 478, "ligand's_intrinsic_charge_e": -0.32}], "angles_degrees": {"F–Si–H": [105], "F–Si–N": [115], "H–Si–H": [115], "H–Si–N": [108]}, "centre's_charge_e": {"intrinsic": 1.23, "Bader": 3.0}, "dipole_moment_D": 2.06, "highest_filled_level_eV": -6.91, "orbital_gap_eV": 6.69, "zero_point_energy_kJ_per_mol": 270.6, "entropy_at_298_K_J_per_mol_K": 342, "strongest_harmonic_infrared_bands_[cm⁻¹,km/mol]": [[921, 161], [937, 177], [1043, 111], [2252, 214], [3001, 140]], "atoms_Å": "Si 0.000 0.000 0.000; H 1.446 0.049 0.308; H -0.323 -0.126 -1.438; F -0.580 1.433 0.444; C -0.214 -1.745 2.118; N -0.674 -1.322 0.816; C -1.930 -1.916 0.422; H 0.754 -1.295 2.345; H -0.095 -2.834 2.149; H -0.914 -1.462 2.913; H -2.208 -1.591 -0.582; H -2.745 -1.644 1.104; H -1.853 -3.009 0.413"}}, {"species": "HNMe2", "name": "dimethylamine", "formula": "C2H7N", "smiles": "CNC", "spin": "singlet"}], "run_times": ["search over shapes, conformers and spins, with the learned potential OrbMol-v2, 4 runs (2 to 21 atoms): 10 to 83 s each on 4 vCPUs (AMD EPYC).", "PBE0-D3(BJ) relaxations and vibrations, in the DFT code (21 atoms): 66 s on 8 vCPUs (AMD EPYC).", "single points in four functionals, with PBE0's charges and bond orders, in the DFT code, 2 runs (21 to 23 atoms): 60 to 115 s each on 8 vCPUs (AMD EPYC).", "PBE0-D3(BJ) relaxations and vibrations, in the DFT code, 3 runs (2 to 13 atoms): 4 to 77 s each on 4 vCPUs (AMD EPYC).", "single points in four functionals, with PBE0's charges and bond orders, in the DFT code, 3 runs (2 to 13 atoms): 9 to 61 s each on 4 vCPUs (AMD EPYC).", "CCSD(T) in a triple-zeta basis, and MP2 in a quadruple-zeta one, in the DFT code, 2 runs (13 to 21 atoms): 32 to 184 s each on 16 vCPUs (AMD EPYC).", "CCSD(T) in a triple-zeta basis, and MP2 in a quadruple-zeta one, in the DFT code (2 atoms): 3 s on 4 vCPUs (AMD EPYC).", "CCSD(T) in a triple-zeta basis, and MP2 in a quadruple-zeta one, in the DFT code (10 atoms): 11 s on 8 vCPUs (AMD EPYC).", "search for the saddle point, with the learned potential OrbMol-v2 (23 atoms): 371 s on 4 vCPUs (AMD EPYC).", "PBE0-D3(BJ) saddle search and vibrations, in the DFT code (23 atoms): 113 s on 8 vCPUs (AMD EPYC).", "CCSD(T) in a triple-zeta basis, and MP2 in a quadruple-zeta one, in the DFT code (23 atoms): 386 s on 32 vCPUs (AMD EPYC)."]}